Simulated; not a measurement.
{"formula": "BaAgTeF", "space_group": "P4/nmm", "property": "dielectric response", "method": {"name": "r²SCAN perturbation theory for the field, and r²SCAN+rVV10 finite displacements for the vibrations, at 0 K", "program": "dft", "known_error": "In our tests against measurements, in r²SCAN, electronic permittivities over 5, in transition metals' compounds, were typically 16% too high (12 crystals), and static ones under 20 in those compounds were 13% off (10, mostly measured at room temperature)."}, "notes": ["The indices and the reflectance, at normal incidence, hold well below the gap and above the vibrations, and the polarisability is by Clausius and Mossotti's relation. A single permittivity is a mean over directions, and the single index and the reflectance follow from the mean electronic permittivity. The principal indices are listed lowest first, and the birefringence is their spread.", "Tensors have x along a and y in the plane of a and b, and a Born tensor is that of the atom at its site's listed position, with a row for each direction of the field.", "The listed frequencies are harmonic, at Γ and transverse, with each degenerate set given once. Stability away from Γ wasn't calculated.", "The values leave out spin–orbit coupling.", "The remaining notes are on the crystal's structure and ground state.", "r²SCAN+rVV10 puts Cu's and Ag's filled d levels too high, so such a compound's gap is typically 0.6 to 1.1 eV too narrow, and can close.", "With spin–orbit coupling a gap in r²SCAN+rVV10 is usually too narrow, so it needn't be nearer the real one than the gap without."], "values": {"static_permittivity": 12.5, "electronic_permittivity": 5.74, "ionic_permittivity": 6.77, "refractive_index": 2.4, "principal_refractive_indices": [2.183, 2.494, 2.494], "birefringence": 0.311, "reflectance_below_the_gap": 0.169, "electronic_polarisability_Å3_per_formula_unit": 14.3, "static_permittivity_tensor": [[12.2, 0, 0], [0, 12.2, 0], [0, 0, 13.1]], "electronic_permittivity_tensor": [[6.22, 0, 0], [0, 6.22, 0], [0, 0, 4.77]], "born_charges_e": [{"site": "Ag", "mean": 0.95, "tensor": [[1.16, 0, 0], [0, 1.16, 0], [0, 0, 0.53]]}, {"site": "Ba", "mean": 3.04, "tensor": [[2.84, 0, 0], [0, 2.84, 0], [0, 0, 3.45]]}, {"site": "Te", "mean": -2.11, "tensor": [[-2.42, 0, 0], [0, -2.42, 0], [0, 0, -1.5]]}, {"site": "F", "mean": -1.88, "tensor": [[-1.58, 0, 0], [0, -1.58, 0], [0, 0, -2.48]]}], "infrared_active_frequencies_cm-1": [58, 68, 100, 112, 202, 249], "permittivity_that_each_adds": [0.06, 0.97, 2.51, 0.9, 1.41, 0.92], "other_optical_frequencies_cm-1": [34, 75, 89, 107, 122, 132, 205, 232], "highest_polar_longitudinal_frequency_cm-1": 319}, "structure": {"origin_choice": 2, "cell": {"a": 4.529, "c": 9.545}, "sites": [["Ag", "2a", 0.75, 0.25, 0], ["Ba", "2c", 0.25, 0.25, 0.3538], ["Te", "2c", 0.25, 0.25, 0.8129], ["F", "2b", 0.75, 0.25, 0.5]], "relaxed_in": "r²SCAN+rVV10", "starting_structure": "a calculated one from the Materials Project"}, "ground_state": {"method": "r²SCAN+rVV10", "program": "dft", "energy_above_hull_meV_per_atom": 0, "magnetic_order": "none"}, "notes_on_the_results": {"notes": ["Of the 6.77 that the ions add to the mean permittivity, 2.51 comes from the vibration at 100 cm⁻¹ (kinetic energy 67% Te, 19% Ba and 13% Ag), 1.41 from that at 202 cm⁻¹ (89% F and 11% Ba) and 0.97 from that at 68 cm⁻¹ (58% Ba, 23% Ag and 17% Te). The polar vibrations' mean frequency, weighted by what each adds and taken over inverse squares, is 107 cm⁻¹.", "The lowest optical vibration's kinetic energy is 62% Ag and 33% Te, and the highest one's 89% F.", "The structure's symmetry forbids piezoelectricity."]}, "run_times": {"this_property": ["r²SCAN+rVV10 finite-difference Γ-point phonons with their ground state (8 atoms, 72 k-points): 1.8 min on 16 vCPUs (AMD EPYC).", "r²SCAN DFPT permittivity and Born charges with their ground state (8 atoms, 72 k-points, 576-point k-mesh for the field's response in a reduced basis): 11 min on 4 vCPUs (Intel Xeon).", "Together these used 72 vCPU-minutes."]}}